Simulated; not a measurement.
{"formula": "Ba2CaCrN4", "space_group": "Pmmn", "property": "band gap under pressure", "method": {"name": "r²SCAN, from cells of slightly less and more volume with the shape and atoms relaxed, at 0 K", "program": "dft", "known_error": "In our tests of r²SCAN on nine mostly stiff crystals without moments, the gap's dE/d ln V was on average 1.0 eV from the measured one and its dE/dP 7 meV per GPa, though a soft crystal's error per GPa can be many times that."}, "caution": "Some of these results are doubtful; see the notes after them.", "values": {"gap_slope_with_pressure_meV_per_GPa": 7.1, "gap_slope_with_log_volume_eV": -0.55, "least_direct_gap_slope_with_log_volume_eV": -0.7, "hydrostatic_bulk_modulus_GPa": 77.8}, "structure": {"origin_choice": 2, "cell": {"a": 5.958, "b": 7.669, "c": 6.284}, "sites": [["Ba", "4e", 0.25, 0.0046, 0.231], ["Ca", "2a", 0.25, 0.25, 0.7653], ["Cr", "2b", 0.25, 0.75, 0.8057], ["N", "4e", 0.25, 0.5574, 0.6605], ["N", "4f", 0.5172, 0.25, 0.024]], "relaxed_in": "r²SCAN", "starting_structure": "a calculated one from the Alexandria database"}, "ground_state": {"method": "r²SCAN", "program": "dft", "energy_above_hull_meV_per_atom": 96, "band_gap_eV": 1.07, "magnetic_order": "none"}, "notes_on_the_results": {"notes": ["With 2% less and more volume (steps of 0.02 in ln V), and the shape and atoms relaxed, the pressure changes by +1.62 and −1.49 GPa, which is a bulk modulus of 77.8 GPa. Each 1% of volume changes a by 0.39%, b by 0.23% and c by 0.38%.", "The r²SCAN gap changes by +10 meV when squeezed and by −12 meV when stretched, so dE/d ln V is −0.55 eV and dE/dP is 7.1 meV per GPa.", "The least direct gap changes by +14 meV when squeezed and by −15 meV when stretched, so its dE/d ln V is −0.70 eV and its dE/dP is 9.0 meV per GPa.", "In this method a strain lowers the structure's energy, so it is mechanically unstable, and these results are for it with its symmetry kept.", "A slope of under 1 eV in the volume is within the method's error, so even its sign is unsure.", "The remaining notes are on the crystal's structure and ground state.", "At its size, the gap in r²SCAN is typically 20 to 40% too narrow, by our tests, and can be under half the real one."]}, "run_times": {"this_property": ["r²SCAN relaxation in a fixed cell, 6 runs (16 atoms, 144 k-points): from 7 s (2 steps) to 26 s (5 steps) on 16 vCPUs, summing to 93 s.", "r²SCAN single point with band energies, 3 runs (16 atoms, 36 k-points, bands at 49 k-points): 5 to 7 s each on 16 vCPUs, summing to 19 s.", "Together these used 30 vCPU-minutes."]}}